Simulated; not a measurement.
{"formula": "In2O3", "space_group": "Pbca", "property": "surface energy and band edges", "of": {"face": "(0 0 1)", "termination": "O, with In at 0.29 Å and O at 1.15 Å beneath it as cut"}, "method": {"name": "r²SCAN on a slab, with HSE06 for the band edges that are marked so", "program": "dft", "known_error": "In our tests on ten faces, ionisation energies were on average 0.4 eV off in HSE06 and 0.8 in r²SCAN, and up to 1.1 and 1.7 too low (MgO), and seven faces' affinities 0.3 and 0.4 eV off on average, and up to 0.9 and 1.2; the surface energy is untested."}, "notes": ["The band edges are the crystal's own, and leave out the face's states in the gap.", "The cut breaks 12.7 In–O (2.14 Å) bonds per nm², for the two new faces together.", "The slab is bare and stoichiometric. A learned potential (PET-OMat) chose its cut and starting positions, from which r²SCAN relaxed it, with its middle held. A reconstruction may have been missed.", "The remaining notes are on the crystal's structure and ground state.", "A real form can lie above another if it is made at high pressure or temperature. DFT can also misrank two forms, as r²SCAN puts rutile above anatase, and hcp Co above bcc.", "The gap of an oxide of Zn, Cd, In or tetravalent Sn in r²SCAN is often half the real one."], "caution": "The crystal's structure or ground state is in some doubt; see the notes after the results.", "structure": {"cell": {"a": 5.515, "b": 5.701, "c": 15.948}, "sites": [["In", "8c", 0.0001, 0.2026, 0.0707], ["In", "8c", 0.0025, 0.2432, 0.8182], ["O", "8c", 0.141, 0.1218, 0.2018], ["O", "8c", 0.1468, 0.6588, 0.5523], ["O", "8c", 0.2058, 0.5246, 0.8753]], "relaxed_in": "r²SCAN", "starting_structure": "a calculated one from the Materials Project", "slab": {"atoms": 80, "thickness_A": 31.9, "surface_cell": {"a": 5.51, "b": 5.7, "gamma": 90.0}}}, "values": {"surface_energy_J_per_m2": 1.29, "ionisation_energy_eV": 6.4, "electron_affinity_eV": 4.7, "ionisation_energy_hse06_eV": 7.02, "electron_affinity_hse06_eV": 4.41, "gap_at_face_eV": 1.32, "filled_surface_states_above_valence_top_eV": 0.38, "tensile_surface_stress_averaged_over_directions_N_per_m": 0.5, "outer_atoms_move_out_from_slab_middle_A": {"O": -0.04}}, "measured": ["Measured on In2O3 (Ia-3): electron affinity 4.5 eV.", "Measured on In2O3 (Ia-3): ionisation energy 8.15 eV."], "ground_state": {"method": "r²SCAN", "program": "dft", "energy_above_hull_meV_per_atom": 32, "magnetic_order": "none"}, "notes_on_the_results": {"notes": ["Another cut of this face gives 1.29 J/m².", "The remaining notes are on the crystal's structure and ground state.", "The crystal lies 32 meV per atom above another structure of this formula, a measured one (COD 2310009) in space group Ia-3."]}, "run_times": {"this_property": ["The learned potential PET-OMat, first guess at the structure, which DFT may not use (40 atoms): 8 s on 4 vCPUs (AMD EPYC).", "The learned potential PET-OMat, screening and relaxations of candidate slabs, 4 runs: from 2.0 min (at most 128 atoms, 1 face) to 6.8 min (at most 128 atoms, 12 faces) on 16 vCPUs (AMD EPYC), summing to 17 min.", "r²SCAN relaxation in a fixed cell, 8 runs (cell with vacuum): from 7 s (40 atoms, 9 k-points, 4 steps) to 2.3 min (120 atoms, 8 k-points, 5 steps) on 16 vCPUs, summing to 5.4 min.", "r²SCAN single point, 5 runs (40 atoms): from 27 s (9 k-points, cell with vacuum) to 69 s (16 k-points, cell with vacuum) on 4 vCPUs (Intel Xeon), summing to 3.8 min.", "r²SCAN single point, 10 runs: from 7 s (40 atoms, 16 k-points, cell with vacuum) to 81 s (120 atoms, 12 k-points, cell with vacuum) on 16 vCPUs, summing to 5.0 min.", "r²SCAN single point with band energies, 4 runs (cell with vacuum): from 45 s (80 atoms, 16 k-points, bands at 28 k-points) to 4.2 min (120 atoms, 8 k-points, bands at 22 k-points) on 16 vCPUs, summing to 9.0 min.", "r²SCAN single point with band energies (40 atoms, 18 k-points, bands at 1 k-point): 24 s on 4 vCPUs (Intel Xeon).", "HSE06 single point with band energies (40 atoms, 18 k-points, bands at 3 k-points): 29 s on 16 vCPUs (AMD EPYC).", "HSE06 single point, 4 runs (cell with vacuum): from 20 s (40 atoms, 9 k-points) to 3.9 min (80 atoms, 6 k-points) on 16 vCPUs, summing to 6.1 min.", "Together these used 12 vCPU-hours.", "These runs were for 4 cuts of its faces together."]}}